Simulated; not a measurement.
{"formula": "CaY3Pd4", "space_group": "P4/mmm", "property": "relaxed structure and formation energy", "method": {"name": "r²SCAN", "program": "dft", "known_error": "On alloys and other crystals with few anions or none in our tests, it missed measured formation enthalpies by 0.05 eV per atom and volumes by 1.5% on average. Its competing phases and elements may have used any of our builds. Put on one zero, their energies agreed within 0.13 meV per atom in nine of ten, but about one magnetic run in fifty ended in another state."}, "notes": ["A learned potential took the relaxation's first steps, and DFT finished it. No distortion of lower symmetry was looked for, except any that an order of spins or orbitals brings, so the crystal may be unstable against one.", "The hull is built from a list of measured and predicted phases of these elements, in the same method. Most of those were relaxed by a learned potential and then loosely by DFT, which in a few left the potential's cell as it was.", "In our tests the cohesive energies of 22 transition metals missed by 0.4 eV per atom on average, and a compound carries its elements' errors in proportion.", "The states at the Fermi level are averaged over about 0.1 eV.", "A label such as Y1 counts that element's sites, in the structure's order.", "The formation energy is relative to fcc Ca, hcp Y (ferromagnetic in r²SCAN, unlike the real metal; the moments lower that metal by about 40 meV per Y atom) and fcc Pd (ferromagnetic in r²SCAN, unlike the real metal; the moments lower that metal by about 10 meV per Pd atom).", "Our list of phases has no other structure of this formula, so none was compared."], "values": {"formation_energy_eV_per_atom": -0.841, "energy_above_hull_meV_per_atom": 22, "cohesive_energy_eV_per_atom": 4.7, "band_gap_eV": 0.0, "states_at_fermi_level_per_eV_per_atom": 0.53, "unenhanced_sommerfeld_coefficient_mJ_per_K2_per_mol_of_atoms": 1.25, "density_g_per_cm3": 7.1, "volume_Å3_per_atom": 21.42, "magnetic_order": "none", "dimensions_of_bonding": 3, "is_polar": false, "nearest_neighbours_Å": {"Y–Pd": 2.99, "Ca–Pd": 3.07}, "neighbours": {"Ca": "8 Pd at 3.07 Å and 6 Y (2 at 3.49 and 4 at 3.50 Å)", "Y1": "8 Pd at 2.99 Å, 2 Ca at 3.49 Å and 4 Y at 3.50 Å", "Y2": "8 Pd at 3.07 Å, 2 Y at 3.49 Å and 4 Ca at 3.50 Å", "Y3": "8 Pd at 2.99 Å and 6 Y (2 at 3.49 and 4 at 3.50 Å)", "Pd": "6 Y (4 at 2.99 and 2 at 3.07 Å), 2 Ca at 3.07 Å and 5 Pd (1 at 3.36 and 4 at 3.50 Å)"}, "lowest_mixture_of_other_formulas": [{"formula": "YPd", "space_group": "Cmcm", "share_of_atoms": 0.5, "formation_energy_eV_per_atom": -0.921, "structure_is_from": "the Materials Project"}, {"formula": "CaYPd2", "space_group": "P4/mmm", "share_of_atoms": 0.5, "formation_energy_eV_per_atom": -0.805, "structure_is_from": "Alexandria"}], "energy_above_that_mixture_meV_per_atom": 22}, "structure": {"cell": {"a": 4.953, "c": 6.986}, "sites": [["Ca", "1a", 0, 0, 0], ["Y", "1b", 0, 0, 0.5], ["Y", "1c", 0.5, 0.5, 0], ["Y", "1d", 0.5, 0.5, 0.5], ["Pd", "4i", 0, 0.5, 0.2598]], "relaxed_in": "r²SCAN", "before_relaxation": {"source": "a calculated one from the Alexandria database", "space_group": "P4/mmm", "cell": {"a": 5.014, "c": 6.94}, "sites": [["Ca", "1a", 0, 0, 0], ["Y", "1b", 0, 0, 0.5], ["Y", "1c", 0.5, 0.5, 0], ["Y", "1d", 0.5, 0.5, 0.5], ["Pd", "4i", 0, 0.5, 0.2589]]}}, "notes_on_the_results": {"notes": ["The relaxed crystal is itself among the listed phases, one from Alexandria.", "No lower state came from starting with parallel or opposed spins."]}, "run_times": {"relaxation_and_ground_state": ["The learned potential PET-MAD, first guess at the structure, which DFT may not use (8 atoms): 14 s on 4 vCPUs (AMD EPYC).", "r²SCAN single point, 10 runs (8 atoms): from 8 s (245 k-points, light settings) to 15 s (490 k-points) on 4 vCPUs (AMD EPYC), summing to 2.0 min.", "r²SCAN single point, 2 runs (16 atoms, 96 k-points, spin-polarised, light settings): 8 to 12 s each on 16 vCPUs (AMD EPYC).", "r²SCAN relaxation (8 atoms, 216 k-points, 4 steps): 15 s on 4 vCPUs (AMD EPYC).", "r²SCAN single point with band energies (8 atoms, 256 k-points, bands at 144 k-points): 7 s on 16 vCPUs (AMD EPYC).", "Together these used 17 vCPU-minutes."]}}